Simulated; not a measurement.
{"formula": "Cs4Au3", "space_group": "I-43d", "property": "Bader charges", "method": {"name": "r²SCAN, with Bader's analysis of the density", "program": "our DFT code", "known_error": "In our tests on over 100 crystals, our DFT code's and VASP's mean charges of an element differed by 0.01 e in the median, and by about 0.3 e at most, in perchlorates, where our DFT code's match a calculation with all the electrons."}, "notes": ["A Bader charge is not an oxidation state: in a salt it's usually smaller, and in an alloy it also counts how the atoms share the space.", "Our own script averages the atoms' charges, and gives any maximum of the density on a bond between two like atoms of a non-metal or metalloid to those atoms.", "Electrons between the atoms, as in an electride, count as an atom's unless the density has a maximum there.", "The values leave out spin–orbit coupling."], "values": {"mean_charges_e": {"Cs": 0.71, "Au": -0.95}, "mean_basin_volumes_Å3": {"Cs": 40.9, "Au": 50.6}}, "structure": {"cell": {"a": 10.806}, "sites": [["Cs", "16c", 0.0731, 0.0731, 0.0731], ["Au", "12a", 0.375, 0, 0.25]], "relaxed_in": "r²SCAN", "starting_structure": "a calculated one from the Alexandria database"}, "ground_state": {"method": "r²SCAN", "program": "our DFT code", "energy_above_hull_meV_per_atom": 14, "magnetic_order": "none"}, "run_times": {"this_property": ["Our DFT code, r²SCAN single point with Bader charges (14 atoms, 6×6×6 k-mesh): 1.8 min on 4 vCPUs (Intel Xeon)."]}}